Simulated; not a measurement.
{"formula": "AgBi2RhO6", "space_group": "R3", "property": "band gap under pressure", "method": {"name": "r²SCAN, from cells of slightly less and more volume with the shape and atoms relaxed, at 0 K", "program": "dft", "known_error": "In our tests of r²SCAN on nine mostly stiff crystals without moments, the gap's dE/d ln V was on average 1.0 eV from the measured one and its dE/dP 7 meV per GPa, though a soft crystal's error per GPa can be many times that."}, "notes": ["The slopes leave out spin–orbit coupling, which can change them.", "The remaining notes are on the crystal's structure and ground state.", "r²SCAN puts Cu's and Ag's filled d levels too high, so such a compound's gap is typically 0.8 to 1.5 eV too narrow, and can close."], "caution": "Some of these results are doubtful; see the notes after them.", "values": {"gap_slope_with_pressure_meV_per_GPa": -1.5, "gap_slope_with_log_volume_eV": 0.16, "least_direct_gap_slope_with_log_volume_eV": 0.16, "hydrostatic_bulk_modulus_GPa": 109}, "structure": {"cell": {"a": 5.596, "c": 15.588}, "sites": [["Ag", "3a", 0, 0, 0], ["Bi", "3a", 0, 0, 0.2132], ["Bi", "3a", 0, 0, 0.7342], ["Rh", "3a", 0, 0, 0.5323], ["O", "9b", 0.0389, 0.3452, 0.1304], ["O", "9b", 0.0615, 0.6874, 0.2769]], "relaxed_in": "r²SCAN", "starting_structure": "a calculated one from the Alexandria database"}, "ground_state": {"method": "r²SCAN", "program": "dft", "energy_above_hull_meV_per_atom": 61, "band_gap_eV": 0.29, "band_gap_with_spin_orbit_eV": 0.24, "magnetic_order": "none"}, "notes_on_the_results": {"notes": ["With 1% less and more volume (steps of 0.01 in ln V), and the shape and atoms relaxed, the pressure changes by +1.14 and −1.04 GPa, which is a bulk modulus of 109 GPa. Each 1% of volume changes a by 0.15% and c by 0.70%.", "The r²SCAN gap changes by −3 meV when squeezed and by 0 meV when stretched, so dE/d ln V is 0.16 eV and dE/dP is −1.5 meV per GPa. The two sides differ, so that slope is rough.", "The gap stays direct, so the least direct gap has nearly the same slope.", "A slope of under 1 eV in the volume is within the method's error, so even its sign is unsure."]}, "run_times": {"this_property": ["r²SCAN relaxation in a fixed cell, 7 runs (10 atoms, 320 k-points): from 9 s (1 step) to 22 s (8 steps) on 16 vCPUs (AMD EPYC), summing to 1.9 min.", "r²SCAN single point with band energies, 3 runs (10 atoms, 196 k-points, bands at 139 k-points): 9 to 12 s each on 16 vCPUs (AMD EPYC), summing to 33 s.", "Together these used 39 vCPU-minutes."]}}